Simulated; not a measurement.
{"formula": "Mg13Rh", "space_group": "C2/m", "property": "electric field gradients and quadrupole couplings", "method": {"name": "r²SCAN", "program": "dft", "known_error": "In our tests on 74 crystals, 83 quadrupole couplings of various elements lay typically 10% from the measured ones, and within 25% four times in five, though small ones can be far off."}, "notes": ["The gradients are for atoms at rest. Vzz is the tensor's principal value of largest size. A coupling is the size of eQVzz/h, for the isotope's tabulated quadrupole moment Q (Stone, IAEA, INDC(NDS)-0833, 2021). A site's number counts its element's sites in the structure's order."], "caution": "Some of these results are doubtful; see the notes after them.", "values": {"sites": {"Mg1": {"Vzz_1e21_V_per_m2": -2.69, "asymmetry": 0.28, "Vzz_axis": "along c (towards a neighbouring Rh)", "isotope": "25Mg", "quadrupole_coupling_size_MHz": 12.9, "highest_NQR_line_MHz": 3.82}, "Mg2": {"Vzz_1e21_V_per_m2": -1.32, "asymmetry": 0.02, "Vzz_axis": "towards a neighbouring Rh", "isotope": "25Mg", "quadrupole_coupling_size_MHz": 6.35, "highest_NQR_line_MHz": 1.9}, "Mg3": {"Vzz_1e21_V_per_m2": 0.67, "asymmetry": 0.18, "Vzz_axis": "at 66° to its shortest bond (to Mg)", "isotope": "25Mg", "quadrupole_coupling_size_MHz": 3.22, "highest_NQR_line_MHz": 0.959}, "Mg4": {"Vzz_1e21_V_per_m2": -1.27, "asymmetry": 0.45, "Vzz_axis": "towards a neighbouring Rh", "isotope": "25Mg", "quadrupole_coupling_size_MHz": 6.1, "highest_NQR_line_MHz": 1.76}, "Mg5": {"Vzz_1e21_V_per_m2": -1.32, "asymmetry": 0.34, "Vzz_axis": "along its bonds to Mg and Rh", "isotope": "25Mg", "quadrupole_coupling_size_MHz": 6.35, "highest_NQR_line_MHz": 1.86}, "Rh": {"Vzz_1e21_V_per_m2": 1.22, "asymmetry": 0.58}}}, "structure": {"cell": {"a": 12.338, "b": 8.681, "c": 5.651, "beta": 101.74}, "sites": [["Mg", "2a", 0, 0, 0], ["Mg", "4i", 0.2166, 0, 0.3727], ["Mg", "4i", 0.3865, 0, 0.0811], ["Mg", "8j", 0.0763, 0.2882, 0.3164], ["Mg", "8j", 0.1716, 0.1715, 0.8046], ["Rh", "2c", 0, 0, 0.5]], "relaxed_in": "r²SCAN", "starting_structure": "a guess, made by putting other elements into another crystal's structure, and relaxing or resizing it with learned potentials"}, "ground_state": {"method": "r²SCAN", "program": "dft", "energy_above_hull_meV_per_atom": 7, "magnetic_order": "none"}, "notes_on_the_results": {"notes": ["At Mg3, a coarser mesh of k-points changes the gradient by 6%.", "At Rh, a coarser mesh of k-points may change the gradient by up to a quarter, or by 0.04 × 10²¹ V/m² where it is small."]}, "run_times": {"this_property": ["r²SCAN single point with electric field gradients, 2 runs (14 atoms): 12 s (320 k-points) and 24 s (720 k-points) on 16 vCPUs (AMD EPYC)."]}}